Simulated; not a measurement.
{"formula": "Bi2Fe4O9", "space_group": "Pbam", "property": "a calculation that gave no result", "of": "relaxed structure and ground state", "method": {"name": "r²SCAN", "program": "ABINIT 10.8.3", "in_general": "The crystal is relaxed with density functional theory in ABINIT, a plane-wave PAW code, using r²SCAN, a meta-GGA functional, with spin. DFT starts from a learned potential's guess (PET-MAD or PET-OMat) where that lies near the starting structure, and from the starting structure too where the guess goes far. A few collinear magnetic orders are tried wherever a moment survives, and the relaxation keeps the starting symmetry unless such an order lowers it. All this is at 0 K, for perfectly ordered crystals, without zero-point energy, spin–orbit coupling, a Hubbard U or long-range dispersion forces. ABINIT's PAW files are the JTH set, which was made with PBE."}, "notes": ["Its times may leave out other runs that it had begun."], "structure": {"relaxed_in": null, "starting_structure": "a measured one from the Crystallography Open Database", "before_relaxation": {"space_group": "Pbam", "cell": {"a": 7.905, "b": 8.428, "c": 6.005}, "sites": [["Bi", "4g", 0.1761, 0.3285, 0], ["Fe", "4e", 0, 0, 0.257], ["Fe", "4h", 0.149, 0.666, 0.5], ["O", "2d", 0, 0.5, 0.5], ["O", "4g", 0.143, 0.085, 0], ["O", "4h", 0.137, 0.082, 0.5], ["O", "8i", 0.127, 0.802, 0.243]]}}, "notes_on_the_results": {"notes": ["Our own script stopped ABINIT's run of band energies, because its log had been silent for 30 minutes. But ABINIT logs only the first k-point of such a run, so it was probably still working. That is listed as an error, though the stop was ours."]}, "run_times": {"this_calculation": ["The learned potential PET-OMat, first guess at the structure, which DFT may not use (30 atoms): 10 s on 4 vCPUs (AMD EPYC).", "ABINIT, r²SCAN single point, 42 runs: from 19 min (30 atoms, 3×3×3 k-mesh, spin-polarised, light settings) to 7.5 h (30 atoms, 24 k-points, spin-polarised, light settings) on 16 vCPUs, summing to 80 h.", "The learned potential PET-OMat, finite-difference Hessian to precondition DFT's relaxation, 5 runs: from 9 s (30 atoms) to 19 s (60 atoms) on 4 vCPUs (AMD EPYC), summing to 72 s.", "ABINIT, r²SCAN relaxation, 4 runs (spin-polarised): from 2.2 h (30 atoms, 3×3×3 k-mesh, 4 steps) to 5.6 h (60 atoms, 8 k-points, 5 steps) on 16 vCPUs, summing to 13 h.", "ABINIT, r²SCAN relaxation, unfinished (60 atoms, 16 k-points, spin-polarised): 8.0 h on 16 vCPUs (AMD EPYC).", "ABINIT, r²SCAN single point with band energies, unfinished (60 atoms, 24 k-points, spin-polarised): 86 min on 16 vCPUs (AMD EPYC).", "Together these used 1645 vCPU-hours."]}}